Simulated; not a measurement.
{"molecule": "WOCl4(OMe2)", "what": "How tetrachloro(dimethyl ether)oxotungsten ionises, takes up an electron and breaks into ions, in the gas", "formula": "C2H6Cl4O2W", "ligands": {"OMe2": "dimethyl ether"}, "about": "Each species is calculated as one molecule in vacuum, in its lowest form found. Molecules are chosen to fill series, and some have never been made.", "series": ["The ions of WOCl4L (L neutral), in the gas", "Ions by the loss of O from WOCl4L (L neutral), in the gas", "Ions by the loss of Cl from WOCl4L (L neutral), in the gas", "Ions by the loss of L from WOCl4L (L neutral), in the gas"], "method": {"program": "PySCF 2.15.1, with density fitting. Our own code converges most of its orbitals, by direct minimisation, moves the atoms, and does some of its sums in a faster order.", "structures": "Relaxed in ωB97X-D3(BJ) and def2-TZVP (def2-SVP on C and H past 12 atoms), with core potentials beyond Kr, and with diffuse s and p functions for an anion. Differences of its forces gave the harmonic vibrations. Hirshfeld's charges and spins rest on spherical, spin-restricted Hartree–Fock atoms in their ground configurations, with fractional fillings.", "search": "A neutral's shapes, conformers and spins were searched with the learned potential OrbMol-v2, and then with DFT. Each ion was relaxed in its likely spins, first in def2-SVP, from the neutral's structure, from forms that the potential proposed and, with up to 8 atoms, from stretched and bent ones. It's the lowest form that any start reached, even if its bonds changed. Other isomers weren't searched for, and may lie lower.", "energies": "Differences of single points on those structures, with all electrons and scalar relativity (X2C), in x2c-TZVPPall with diffuse s, p and d functions (on H, x2c-TZVPall with a diffuse s). Each electronic state is the lowest found in ωB97X-D3(BJ), and the other methods start from it. Open shells are unrestricted, and so is a singlet where that was found to lower it. The main method is ωB97M-V, whose VV10 term is added after convergence, and B2GP-PLYP is a double hybrid. Each species has the spin that is lowest in ωB97M-V, unless all three other functionals put another lower. PBE0, and r²SCAN more so, tend to spread a hole or an extra electron too widely, which makes such ions too stable. An anion counts only if it holds its electron, in ωB97M-V and at its own structure, since the energy of one that doesn't depends on the basis.", "shared_terms": "Every method's value includes the same spin–orbit shift, from two-component X2C with Boettger's screening, in a split-valence basis, with 30% exact and 70% non-collinear Slater exchange, whose spin part is scaled where a transition metal's spin would otherwise change. In tests that scaling itself lowered a state by up to 0.14 eV (2% of an ionisation energy), and which states had it isn't recorded. The shift can also miss much of a degenerate level's lowering, which matters most in small radicals of heavy metals. Adiabatic values and thresholds are for 0 K, with the same unscaled zero-point energies. Vertical ones have none. An affinity is positive where the anion lies below the neutral.", "neutrals_whose_search_was_refined_in_PBE0-D3(BJ)_in_dft": ["WOCl4(OMe2)", "WOCl4", "Me2O"]}, "checks_against_measurements": ["On 24 measured vertical ionisation energies of transition metals' compounds (d⁰ and d¹⁰ halides and oxides, metallocenes and two carbonyls), ωB97M-V is off by a mean of 0.22 eV (2.3%), which passes the limit of 5% that was set beforehand, as do its trends. It had no case like this one, so this counts as unchecked.", "On 23 measured adiabatic ionisation energies of transition metals' compounds (small oxides, carbonyls, Cp compounds and three monofluorides), ωB97M-V is off by a mean of 0.22 eV (2.9%), which passes the limit of 5% that was set beforehand, as do its trends. It had no case like this one, so this counts as unchecked.", "On 36 measured adiabatic electron affinities of transition metals' compounds (mostly oxides and carbonyls, with only two halides), ωB97M-V is off by a mean of 0.20 eV (9.8%), which passes the limit of 12% that was set beforehand, as do its trends. It had no case like this one, so this counts as unchecked.", "On 14 measured vertical detachment energies (two thirds of them of metal halides' closed-shell anions), ωB97M-V is off by a mean of 0.13 eV (2.7%), but that is too few to judge. It gave no value for 1 more. Its mean signed error is -2.0%, and its largest is 0.22 eV. Its differences between related molecules are 17% off, and 5 of the 5 that are clearly not zero have the right sign. The other methods' mean errors are PBE0-D3(BJ) 11.1% on 14, r²SCAN-D4 15.0% on 14, B2GP-PLYP-D3(BJ) 5.4% on 14, CCSD(T) 1.2% on 14.", "On 16 measured thresholds of dissociative ionisation (of halomethanes, three hydrides and three carbonyls), ωB97M-V is off by a mean of 0.25 eV (2.1%), which passes the limit of 3% that was set beforehand, as do its trends. It had no case like this one, so this counts as unchecked.", "Vertical affinities and the other thresholds have no check of their own."], "check_of_the_search": "120 of these molecules, of up to 25 atoms, were drawn at random and calculated again from other starts, with twice the search. Of 63 main-group ones, 59 kept their ionisation energies and adiabatic affinity within 0.05 eV (about 0.5% of an ionisation energy), and in 1 a value changed by over 0.2 eV or only one search found the ion. Of 57 with a transition metal, 54 kept their ionisation energies and adiabatic affinity within 0.05 eV (about 0.5% of an ionisation energy), and in none a value changed by over 0.2 eV or only one search found the ion.", "check_in_a_second_code": "Psi4 1.11 repeated ωB97M-V's single points for 56 small molecules drawn at random, from its own first guess and with no search for the electronic state. Of 99 adiabatic ionisation energies and affinities, 88 agree within 0.02 eV (about 0.2% of an ionisation energy, or 1% of an affinity), and 9 differ by over 0.1 eV. In 8 of those Psi4's total energies are the higher, as they would be if it stopped in a higher state. The median difference is 0.3 meV. ", "doubts": ["Some of these results are doubtful; see the notes after them."], "ionisation": {"vertical_ionisation_energy": {"eV": {"ωB97M-V": 10.77, "PBE0-D3(BJ)": 10.27, "r²SCAN-D4": 9.89, "B2GP-PLYP-D3(BJ)": 10.59}, "agreement": "They agree on its sign, and span 0.88 eV (8% of ωB97M-V's).", "of_which_eV": {"spin–orbit": -0.01}}, "adiabatic_ionisation_energy": {"eV": {"ωB97M-V": 9.8, "PBE0-D3(BJ)": 9.66, "r²SCAN-D4": 9.63, "B2GP-PLYP-D3(BJ)": 9.71}, "agreement": "They agree on its sign, and span 0.17 eV (2% of ωB97M-V's).", "of_which_eV": {"zero-point": 0.0, "spin–orbit": 0.0}}, "the_ion's_relaxation_from_the_neutral's_structure_in_ωB97M-V_eV": -0.98, "the_orbital_that_is_emptied_in_ωB97M-V": {"percent_on": {"Cl 3p": 100}, "rms_radius_Å": 2.4, "without_that_electron_it_is_a": "doublet"}}, "attachment": {"vertical_electron_affinity": {"eV": {"ωB97M-V": 3.23, "PBE0-D3(BJ)": 2.98, "r²SCAN-D4": 2.77, "B2GP-PLYP-D3(BJ)": 2.87}, "agreement": "They agree on its sign, and span 0.46 eV (14% of ωB97M-V's).", "of_which_eV": {"spin–orbit": 0.02}}, "adiabatic_electron_affinity": {"eV": {"ωB97M-V": 3.52, "PBE0-D3(BJ)": 3.23, "r²SCAN-D4": 3.04, "B2GP-PLYP-D3(BJ)": 3.15}, "agreement": "They agree on its sign, and span 0.48 eV (14% of ωB97M-V's).", "of_which_eV": {"zero-point": 0.03, "spin–orbit": 0.01}}, "anion's_vertical_detachment_energy": {"eV": {"ωB97M-V": 3.74, "PBE0-D3(BJ)": 3.45, "r²SCAN-D4": 3.21, "B2GP-PLYP-D3(BJ)": 3.32}, "agreement": "They agree on its sign, and span 0.53 eV (14% of ωB97M-V's).", "of_which_eV": {"spin–orbit": 0.02}}, "the_ion's_relaxation_from_the_neutral's_structure_in_ωB97M-V_eV": -0.26, "the_extra_electron's_orbital_in_the_relaxed_anion_in_ωB97M-V": {"percent_on": {"W 5d": 68, "Cl 3p": 29}, "rms_radius_Å": 1.7, "without_that_electron_it_is_a": "singlet"}}, "breaking": {"a_threshold_is": "The least energy that an electron has to bring, for two parts at rest in their lowest forms. An ion can appear later than that, since no barrier or rate of breaking is calculated, and attachment happens only at the molecule's resonances, which aren't calculated either. A negative threshold means that the step gives out energy. To break a bond into neutrals or an ion pair, an electron usually has to excite the molecule first, which can take several eV more than the energy given. Only the breaks that are listed were calculated, and another, such as one within a ligand or the loss of H2 or HX, may need less.", "breaks": [{"parts": [{"species": "WCl4(OMe2)", "name": "tetrachloro(dimethyl ether)tungsten", "spins": {"WCl4(OMe2)": "triplet", "WCl4(OMe2)⁺": "doublet", "WCl4(OMe2)⁻": "quartet"}, "in_ωB97M-V_eV": {"adiabatic ionisation energy": 7.6, "adiabatic electron affinity": 2.05}}, {"species": "O", "name": "oxygen atom", "spins": {"O": "triplet", "O⁺": "quartet", "O⁻": "doublet"}, "in_ωB97M-V_eV": {"adiabatic ionisation energy": 13.79, "adiabatic electron affinity": 1.47}}], "thresholds": [{"bond dissociation energy at 0 K": "WOCl4(OMe2) → WCl4(OMe2) + O", "eV": {"ωB97M-V": 5.69, "PBE0-D3(BJ)": 5.81, "r²SCAN-D4": 6.29, "B2GP-PLYP-D3(BJ)": 6.3}, "agreement": "They agree on its sign, and span 0.61 eV (11% of ωB97M-V's).", "of_which_eV": {"zero-point": -0.1, "spin–orbit": -0.02}}, {"dissociative ionisation": "e⁻ + WOCl4(OMe2) → WCl4(OMe2)⁺ + O + 2 e⁻", "eV": {"ωB97M-V": 13.29, "PBE0-D3(BJ)": 13.2, "r²SCAN-D4": 13.51, "B2GP-PLYP-D3(BJ)": 13.59}, "agreement": "They agree on its sign, and span 0.39 eV (3% of ωB97M-V's).", "of_which_eV": {"zero-point": -0.09, "spin–orbit": -0.03}, "dissociation_energy_of_WOCl4(OMe2)⁺_into_these_in_ωB97M-V_eV": 3.49}, {"dissociative ionisation": "e⁻ + WOCl4(OMe2) → WCl4(OMe2) + O⁺ + 2 e⁻", "eV": {"ωB97M-V": 19.47, "PBE0-D3(BJ)": 19.64, "r²SCAN-D4": 19.98, "B2GP-PLYP-D3(BJ)": 19.95}, "agreement": "They agree on its sign, and span 0.51 eV (3% of ωB97M-V's).", "of_which_eV": {"zero-point": -0.1, "spin–orbit": -0.02}, "dissociation_energy_of_WOCl4(OMe2)⁺_into_these_in_ωB97M-V_eV": 9.67}, {"dissociative attachment": "e⁻ + WOCl4(OMe2) → WCl4(OMe2)⁻ + O", "eV": {"ωB97M-V": 3.64, "PBE0-D3(BJ)": 3.94, "r²SCAN-D4": 4.54, "B2GP-PLYP-D3(BJ)": 4.47}, "agreement": "They agree on its sign, and span 0.90 eV (25% of ωB97M-V's).", "of_which_eV": {"zero-point": -0.14, "spin–orbit": -0.02}, "dissociation_energy_of_WOCl4(OMe2)⁻_into_these_in_ωB97M-V_eV": 7.16}, {"dissociative attachment": "e⁻ + WOCl4(OMe2) → WCl4(OMe2) + O⁻", "eV": {"ωB97M-V": 4.22, "PBE0-D3(BJ)": 4.44, "r²SCAN-D4": 4.8, "B2GP-PLYP-D3(BJ)": 4.92}, "agreement": "They agree on its sign, and span 0.70 eV (17% of ωB97M-V's).", "of_which_eV": {"zero-point": -0.1, "spin–orbit": -0.02}, "dissociation_energy_of_WOCl4(OMe2)⁻_into_these_in_ωB97M-V_eV": 7.74}, {"ion pair": "e⁻ + WOCl4(OMe2) → WCl4(OMe2)⁺ + O⁻ + e⁻", "eV": {"ωB97M-V": 11.82, "PBE0-D3(BJ)": 11.83, "r²SCAN-D4": 12.02, "B2GP-PLYP-D3(BJ)": 12.22}, "agreement": "They agree on its sign, and span 0.40 eV (3% of ωB97M-V's).", "of_which_eV": {"zero-point": -0.09, "spin–orbit": -0.03}}]}, {"parts": [{"species": "WOCl3(OMe2)", "name": "trichloro(dimethyl ether)oxotungsten", "spins": {"WOCl3(OMe2)": "doublet", "WOCl3(OMe2)⁺": "singlet", "WOCl3(OMe2)⁻": "singlet"}, "in_ωB97M-V_eV": {"adiabatic ionisation energy": 7.79, "adiabatic electron affinity": 1.77}}, {"species": "Cl", "name": "chlorine atom", "spins": {"Cl": "doublet", "Cl⁺": "triplet", "Cl⁻": "singlet"}, "in_ωB97M-V_eV": {"adiabatic ionisation energy": 12.99, "adiabatic electron affinity": 3.59}}], "thresholds": [{"bond dissociation energy at 0 K": "WOCl4(OMe2) → WOCl3(OMe2) + Cl", "eV": {"ωB97M-V": 2.45, "PBE0-D3(BJ)": 2.63, "r²SCAN-D4": 2.85, "B2GP-PLYP-D3(BJ)": 2.74}, "agreement": "They agree on its sign, and span 0.40 eV (16% of ωB97M-V's).", "of_which_eV": {"zero-point": -0.04, "spin–orbit": -0.07}}, {"dissociative ionisation": "e⁻ + WOCl4(OMe2) → WOCl3(OMe2)⁺ + Cl + 2 e⁻", "eV": {"ωB97M-V": 10.24, "PBE0-D3(BJ)": 10.19, "r²SCAN-D4": 10.2, "B2GP-PLYP-D3(BJ)": 10.18}, "agreement": "They agree on its sign, and span 0.06 eV (1% of ωB97M-V's).", "of_which_eV": {"zero-point": -0.03, "spin–orbit": -0.05}, "dissociation_energy_of_WOCl4(OMe2)⁺_into_these_in_ωB97M-V_eV": 0.44}, {"dissociative ionisation": "e⁻ + WOCl4(OMe2) → WOCl3(OMe2) + Cl⁺ + 2 e⁻", "eV": {"ωB97M-V": 15.44, "PBE0-D3(BJ)": 15.6, "r²SCAN-D4": 15.88, "B2GP-PLYP-D3(BJ)": 15.63}, "agreement": "They agree on its sign, and span 0.44 eV (3% of ωB97M-V's).", "of_which_eV": {"zero-point": -0.04, "spin–orbit": -0.04}, "dissociation_energy_of_WOCl4(OMe2)⁺_into_these_in_ωB97M-V_eV": 5.63}, {"dissociative attachment": "e⁻ + WOCl4(OMe2) → WOCl3(OMe2)⁻ + Cl", "eV": {"ωB97M-V": 0.68, "PBE0-D3(BJ)": 1.11, "r²SCAN-D4": 1.51, "B2GP-PLYP-D3(BJ)": 1.22}, "agreement": "They agree on its sign, and span 0.83 eV (122% of ωB97M-V's).", "of_which_eV": {"zero-point": -0.07, "spin–orbit": -0.14}, "dissociation_energy_of_WOCl4(OMe2)⁻_into_these_in_ωB97M-V_eV": 4.2}, {"dissociative attachment": "e⁻ + WOCl4(OMe2) → WOCl3(OMe2) + Cl⁻", "eV": {"ωB97M-V": -1.13, "PBE0-D3(BJ)": -0.89, "r²SCAN-D4": -0.72, "B2GP-PLYP-D3(BJ)": -0.77}, "agreement": "They agree on its sign, and span 0.41 eV (36% of ωB97M-V's).", "of_which_eV": {"zero-point": -0.04, "spin–orbit": -0.03}, "dissociation_energy_of_WOCl4(OMe2)⁻_into_these_in_ωB97M-V_eV": 2.38}, {"ion pair": "e⁻ + WOCl4(OMe2) → WOCl3(OMe2)⁺ + Cl⁻ + e⁻", "eV": {"ωB97M-V": 6.66, "PBE0-D3(BJ)": 6.67, "r²SCAN-D4": 6.63, "B2GP-PLYP-D3(BJ)": 6.67}, "agreement": "They agree on its sign, and span 0.04 eV (1% of ωB97M-V's).", "of_which_eV": {"zero-point": -0.03, "spin–orbit": -0.01}}]}, {"parts": [{"species": "WOCl4", "name": "tetrachlorooxotungsten", "spins": {"WOCl4": "singlet", "WOCl4⁺": "doublet", "WOCl4⁻": "doublet"}, "in_ωB97M-V_eV": {"adiabatic ionisation energy": 10.39, "adiabatic electron affinity": 3.85}}, {"species": "Me2O", "name": "dimethyl ether", "spins": {"Me2O": "singlet", "Me2O⁺": "doublet"}, "in_ωB97M-V_eV": {"adiabatic ionisation energy": 9.73}, "notes": ["No form of Me2O⁻ was found that holds its electron and lies less than 1 eV above Me2O, in ωB97X-D3(BJ) and without zero-point energy."]}], "thresholds": [{"bond dissociation energy at 0 K": "WOCl4(OMe2) → WOCl4 + Me2O", "eV": {"ωB97M-V": 0.75, "PBE0-D3(BJ)": 0.65, "r²SCAN-D4": 0.66, "B2GP-PLYP-D3(BJ)": 0.81}, "agreement": "They agree on its sign, and span 0.16 eV (21% of ωB97M-V's).", "of_which_eV": {"zero-point": -0.08, "spin–orbit": -0.01}}, {"dissociative ionisation": "e⁻ + WOCl4(OMe2) → WOCl4⁺ + Me2O + 2 e⁻", "eV": {"ωB97M-V": 11.14, "PBE0-D3(BJ)": 10.89, "r²SCAN-D4": 10.87, "B2GP-PLYP-D3(BJ)": 11.12}, "agreement": "They agree on its sign, and span 0.27 eV (2% of ωB97M-V's).", "of_which_eV": {"zero-point": -0.07, "spin–orbit": -0.02}, "dissociation_energy_of_WOCl4(OMe2)⁺_into_these_in_ωB97M-V_eV": 1.34}, {"dissociative ionisation": "e⁻ + WOCl4(OMe2) → WOCl4 + Me2O⁺ + 2 e⁻", "eV": {"ωB97M-V": 10.49, "PBE0-D3(BJ)": 10.23, "r²SCAN-D4": 10.13, "B2GP-PLYP-D3(BJ)": 10.63}, "agreement": "They agree on its sign, and span 0.50 eV (5% of ωB97M-V's).", "of_which_eV": {"zero-point": -0.18, "spin–orbit": -0.01}, "dissociation_energy_of_WOCl4(OMe2)⁺_into_these_in_ωB97M-V_eV": 0.68}, {"dissociative attachment": "e⁻ + WOCl4(OMe2) → WOCl4⁻ + Me2O", "eV": {"ωB97M-V": -3.1, "PBE0-D3(BJ)": -2.92, "r²SCAN-D4": -2.7, "B2GP-PLYP-D3(BJ)": -2.7}, "agreement": "They agree on its sign, and span 0.40 eV (13% of ωB97M-V's).", "of_which_eV": {"zero-point": -0.1, "spin–orbit": -0.01}, "dissociation_energy_of_WOCl4(OMe2)⁻_into_these_in_ωB97M-V_eV": 0.42}, {"ion pair": "e⁻ + WOCl4(OMe2) → WOCl4⁻ + Me2O⁺ + e⁻", "eV": {"ωB97M-V": 6.64, "PBE0-D3(BJ)": 6.67, "r²SCAN-D4": 6.77, "B2GP-PLYP-D3(BJ)": 7.12}, "agreement": "They agree on its sign, and span 0.48 eV (7% of ωB97M-V's).", "of_which_eV": {"zero-point": -0.2, "spin–orbit": -0.01}}]}], "notes": ["In ωB97M-V the lowest dissociative ionisation here is e⁻ + WOCl4(OMe2) → WOCl3(OMe2)⁺ + Cl + 2 e⁻, at 10.24 eV. Another is lower in r²SCAN-D4.", "In ωB97M-V the lowest dissociative attachment here is e⁻ + WOCl4(OMe2) → WOCl4⁻ + Me2O, at -3.10 eV. It's the lowest in the other methods too."]}, "structures": [{"species": "WOCl4(OMe2)", "spin": "singlet", "in_ωB97X-D3(BJ)": {"parts": [{"part": "W", "count": 1, "Hirshfeld_charge_e": 0.65}, {"part": "O", "count": 1, "distances_Å": {"W–O": 1.662}, "Hirshfeld_charge_e": -0.23}, {"part": "Cl", "count": 4, "distances_Å": {"W–Cl": 2.3}, "Hirshfeld_charge_e": -0.14}, {"part": "OMe2", "count": 1, "distances_Å": {"W–O": 2.411}, "Hirshfeld_charge_e": 0.15}], "angles_degrees": {"Cl–W–Cl": [88, 89, 163], "Cl–W–O": [81, 82, 99], "O–W–O": [179]}, "zero_point_energy_eV": 2.508, "atoms_Å": "W 0.000 0.000 0.000; O 1.214 0.741 -0.860; Cl -1.077 -1.041 -1.745; Cl -1.566 1.687 -0.093; Cl 1.063 -1.985 0.467; Cl 0.563 0.747 2.105; C -3.145 -0.930 0.914; O -1.759 -1.105 1.223; C -1.575 -1.624 2.543; H -3.580 -0.147 1.555; H -3.673 -1.884 1.070; H -3.224 -0.635 -0.137; H -0.510 -1.835 2.680; H -1.908 -0.885 3.290; H -2.153 -2.556 2.649"}}, {"species": "WOCl4(OMe2)⁺", "spin": "doublet", "⟨S²⟩_in_ωB97M-V": 0.76, "starts_relaxed": {"by the learned potential": 21, "by DFT": 3}, "in_ωB97X-D3(BJ)": {"parts": [{"part": "W", "count": 1, "Hirshfeld_charge_e": 0.68, "Hirshfeld_spin": 0.01}, {"part": "O", "count": 1, "distances_Å": {"W–O": 1.657}, "Hirshfeld_charge_e": -0.18, "Hirshfeld_spin": 0.0}, {"part": "Cl", "count": 2, "distances_Å": {"W–Cl": 2.217}, "Hirshfeld_charge_e": 0.03, "Hirshfeld_spin": 0.0}, {"part": "Cl", "count": 2, "distances_Å": {"W–Cl": 2.413}, "Hirshfeld_charge_e": 0.09, "Hirshfeld_spin": 0.5}, {"part": "OMe2", "count": 1, "distances_Å": {"W–O": 2.314}, "Hirshfeld_charge_e": 0.25, "Hirshfeld_spin": 0.0}], "angles_degrees": {"Cl–W–Cl": [63, 93, 106, 154], "Cl–W–O": [80, 84, 95, 99], "O–W–O": [175]}, "zero_point_energy_eV": 2.513, "atoms_Å": "W 0.000 0.000 0.000; O 0.815 0.454 -1.370; Cl 0.955 1.391 1.438; Cl 1.488 -1.819 0.549; Cl -1.981 0.874 -0.479; Cl -0.605 -2.188 -0.816; C -2.389 -1.440 1.855; O -1.077 -0.828 1.873; C -0.423 -1.095 3.137; H -2.986 -1.022 2.678; H -2.283 -2.529 1.972; H -2.869 -1.210 0.899; H 0.556 -0.609 3.133; H -1.039 -0.680 3.948; H -0.305 -2.181 3.263"}}, {"species": "WOCl4(OMe2)⁻", "spin": "doublet", "⟨S²⟩_in_ωB97M-V": 0.76, "starts_relaxed": {"by the learned potential": 21, "by DFT": 3}, "in_ωB97X-D3(BJ)": {"parts": [{"part": "W", "count": 1, "Hirshfeld_charge_e": 0.48, "Hirshfeld_spin": 0.81}, {"part": "O", "count": 1, "distances_Å": {"W–O": 1.671}, "Hirshfeld_charge_e": -0.31, "Hirshfeld_spin": -0.04}, {"part": "Cl", "count": 4, "distances_Å": {"W–Cl": 2.378}, "Hirshfeld_charge_e": -0.29, "Hirshfeld_spin": 0.06}, {"part": "OMe2", "count": 1, "distances_Å": {"W–O": 2.49}, "Hirshfeld_charge_e": 0.0, "Hirshfeld_spin": 0.01}], "angles_degrees": {"Cl–W–Cl": [88, 89, 160], "Cl–W–O": [79, 81, 100], "O–W–O": [179]}, "zero_point_energy_eV": 2.476, "atoms_Å": "W 0.000 0.000 0.000; O 1.226 0.736 -0.864; Cl -1.155 -1.102 -1.762; Cl -1.651 1.712 -0.076; Cl 1.043 -2.072 0.520; Cl 0.531 0.749 2.196; C -3.189 -0.954 0.943; O -1.819 -1.140 1.261; C -1.629 -1.637 2.576; H -3.632 -0.174 1.587; H -3.732 -1.907 1.077; H -3.246 -0.638 -0.104; H -0.558 -1.821 2.709; H -1.972 -0.897 3.320; H -2.190 -2.581 2.698"}}], "notes_on_the_results": {"doubts": ["ωB97M-V lies 0.43 eV outside the other functionals' range for e⁻ + WOCl4(OMe2) → WOCl3(OMe2)⁻ + Cl, so the main value is unsure. In smaller compounds of transition metals where it did so, CCSD(T) usually lay towards the others.", "The methods disagree on the spin of WOCl3(OMe2)⁻: the triplet is lower in PBE0-D3(BJ) and r²SCAN-D4, by up to 0.16 eV. The relaxed WOCl3(OMe2)⁻ is taken as the singlet in every method."]}, "run_times": ["ωB97X-D3(BJ) relaxations of a neutral species, with its vibrations, and its single points in four functionals and with spin–orbit coupling, and its ions at that structure, its Hartree–Fock orbitals and its dipole in small fields, in PySCF (15 atoms): 1,438 s on 16 vCPUs (AMD EPYC).", "search over the ions' shapes, conformers and spins, with the learned potential OrbMol-v2, 5 runs (6 to 15 atoms): 32 to 126 s each on 4 vCPUs (AMD EPYC).", "ωB97X-D3(BJ) relaxations of a cation, with its vibrations, and its single points in four functionals and with spin–orbit coupling, in PySCF (15 atoms): 1,566 s on 16 vCPUs (AMD EPYC).", "ωB97X-D3(BJ) relaxations of an anion, with its vibrations, and its single points in four functionals and with spin–orbit coupling, in PySCF (15 atoms): 1,737 s on 16 vCPUs (Intel Xeon).", "search over shapes, conformers and spins, with the learned potential OrbMol-v2, 2 runs (14 atoms): 49 to 97 s each on 4 vCPUs (AMD EPYC).", "ωB97X-D3(BJ) relaxations of a neutral species, with its vibrations, and its single points in four functionals and with spin–orbit coupling, and its ions at that structure, its Hartree–Fock orbitals and its dipole in small fields, in PySCF, 3 runs (6 to 14 atoms): 1,212 to 2,957 s each on 8 vCPUs (AMD EPYC).", "ωB97X-D3(BJ) relaxations of a cation, with its vibrations, and its single points in four functionals and with spin–orbit coupling, in PySCF, 3 runs (6 to 14 atoms): 1,241 to 1,411 s each on 8 vCPUs (AMD EPYC).", "ωB97X-D3(BJ) relaxations of an anion, with its vibrations, and its single points in four functionals and with spin–orbit coupling, in PySCF, 3 runs (6 to 14 atoms): 1,300 to 2,929 s each on 8 vCPUs (AMD EPYC).", "ωB97X-D3(BJ) relaxations of a neutral species, with its vibrations, and its single points in four functionals and with spin–orbit coupling, and its ions at that structure, its Hartree–Fock orbitals and its dipole in small fields, in PySCF, 3 runs (1 to 9 atoms): 20 to 190 s each on 4 vCPUs (AMD EPYC).", "ωB97X-D3(BJ) relaxations of a cation, with its vibrations, and its single points in four functionals and with spin–orbit coupling, in PySCF, 3 runs (1 to 9 atoms): 7 to 198 s each on 4 vCPUs (AMD EPYC).", "ωB97X-D3(BJ) relaxations of an anion, with its vibrations, and its single points in four functionals and with spin–orbit coupling, in PySCF, 2 runs (1 atoms): 10 to 13 s each on 4 vCPUs (AMD EPYC).", "ωB97X-D3(BJ) relaxations of an anion, in PySCF (9 atoms): 27 s on 4 vCPUs (AMD EPYC)."]}